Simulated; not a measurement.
{"formula": "Sr3LaP3", "space_group": "P2_13", "property": "large polarons", "method": {"name": "r²SCAN+rVV10, by Fröhlich's model and Feynman's solution of it, from the band masses, the Born charges and the vibrations at Γ, with the response to a field in r²SCAN", "program": "dft", "known_error": "In our tests on six simple semiconductors and halides, the electrons' coupling lay within 20% of the value that follows from measurements in five (listed by Devreese, arXiv:cond-mat/0004497) and was half of it in CuCl (whose measured phonon we took from memory), and holes, edges of d or f bands and compounds of Pb, Bi or Po weren't tested."}, "notes": ["Masses are in electron masses, at the polar phonons' energy from each band edge, and α is the Fröhlich coupling. The model leaves out short-range forces, which can trap a carrier whatever its α.", "The remaining notes are on the crystal's structure and ground state.", "The gap in r²SCAN+rVV10 is typically 20 to 30% too narrow, by our tests."], "structure": {"cell": {"a": 9.18}, "sites": [["Sr", "4a", 0.0658, 0.0658, 0.0658], ["Sr", "4a", 0.5692, 0.5692, 0.5692], ["Sr", "4a", 0.8138, 0.8138, 0.8138], ["La", "4a", 0.3126, 0.3126, 0.3126], ["P", "12b", 0.0079, 0.2505, 0.3783]], "relaxed_in": "r²SCAN+rVV10", "starting_structure": "a guess, made by putting other elements into another crystal's structure, and relaxing or resizing it with learned potentials"}, "values": {"electron_frohlich_coupling": 1.31, "electron_polaron_binding_meV": 43, "electron_polaron_mass_m_e": 0.94, "hole_frohlich_coupling": 0.971, "hole_polaron_binding_meV": 31, "hole_polaron_mass_m_e": 0.57, "mean_longitudinal_polar_phonon_meV": 32}, "ground_state": {"method": "r²SCAN+rVV10", "program": "dft", "energy_above_hull_meV_per_atom": 7, "magnetic_order": "none"}, "notes_on_the_results": {"notes": ["ε∞ is 8.69 and ε₀ is 23.1, and 1/ε∞ − 1/ε₀, as a mean over directions, is 0.0719. The longitudinal polar modes that screen most lie between 23 and 37 meV.", "Electrons, at Γ: the conductivity mass is 0.73, and α uses ⟨√m⟩² = 0.77, over 2 bands. Summed over the polar modes, α is 1.31, and with a mean phonon of 32 meV the length √(ħ/2mω) is 12.5 Å. The polaron is bound by 42.6 meV, and its mass is 0.94. By direction and band, the masses run from about 0.38 to 2.5 or more, so one mass stands for them only roughly.", "Holes, at Γ: the conductivity mass is 0.48, and α uses ⟨√m⟩² = 0.42, over 3 bands. Summed over the polar modes, α is 0.97, and with a mean phonon of 32 meV the length √(ħ/2mω) is 16.9 Å. The polaron is bound by 31.4 meV, and its mass is 0.57. By direction and band, the masses run from about 0.19 to 0.72 or more, so one mass stands for them only roughly.", "The remaining notes are on the crystal's structure and ground state.", "The crystal lies 7 meV per atom above another structure of this formula, one from our own calculations in space group R3c."]}, "run_times": {"this_property": ["r²SCAN+rVV10 finite-difference Γ-point phonons with their ground state (28 atoms, 3×3×3 k-mesh): 4.9 min on 16 vCPUs (Intel Xeon).", "r²SCAN DFPT permittivity and Born charges with their ground state (28 atoms, 3×3×3 k-mesh, further k-points of its own for the field's response): 30 s on 16 vCPUs (AMD EPYC).", "r²SCAN+rVV10 single point with band energies (28 atoms, 3×3×3 k-mesh, bands at 56 k-points): 77 s on 16 vCPUs (Intel Xeon).", "Together these used 1.8 vCPU-hours."]}}